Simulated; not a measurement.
{"formula": "Ba4LuIr3O12", "space_group": "R-3m", "property": "electric field gradients and quadrupole couplings", "method": {"name": "r²SCAN", "program": "dft", "known_error": "These runs use the DFT code's usual PAW data, as the ground state did."}, "notes": ["The gradients are for atoms at rest. Vzz is the tensor's principal value of largest size. A coupling is the size of eQVzz/h, for the isotope's tabulated quadrupole moment Q (Stone, IAEA, INDC(NDS)-0833, 2021). A site's number counts its element's sites in the structure's order.", "Spin–orbit coupling is left out, which can move the gradients at and beside Lu and Ir. In our tests it moved some heavy elements' by next to nothing, and Bi's in Bi₂Se₃ by over half.", "The gradients are those of the magnetic state, whose order, uneven filling of the orbitals or slight distortion can give a site a gradient or an asymmetry that the structure's symmetry forbids. Where it makes a site's atoms differ, the largest is given. An NQR line leaves out the hyperfine field of that order, which would split it.", "The gradient at Ir depends on how its open d shell is filled, which spin–orbit coupling, left out here, can change. In our tests on four salts of Fe with nearly degenerate d orbitals, the splittings were mostly 1.6 to 3 times too large.", "The remaining notes are on the crystal's structure and ground state.", "Without a U, r²SCAN can turn an insulating oxide or halide with moments into a metal.", "The magnetic orders were compared without spin–orbit coupling, which is strong on Ir, and can change which is lowest.", "r²SCAN can give a metal moments that are too large, or that the real one lacks, and can choose the wrong order."], "caution": "Some of these results are doubtful; see the notes after them.", "structure": {"cell": {"a": 5.854, "c": 29.118}, "sites": [["Ba", "6c", 0, 0, 0.1283], ["Ba", "6c", 0, 0, 0.2871], ["Lu", "3a", 0, 0, 0], ["Ir", "3b", 0, 0, 0.5], ["Ir", "6c", 0, 0, 0.4134], ["O", "18h", 0.1575, 0.8425, 0.4573], ["O", "18h", 0.1589, 0.8411, 0.6242]], "relaxed_in": "r²SCAN", "starting_structure": "a guess, made by putting other elements into another crystal's structure, and relaxing or resizing it with learned potentials"}, "values": {"sites": {"Ba1": {"Vzz_1e21_V_per_m2": 4.64, "asymmetry": 0.06, "isotope": "137Ba", "quadrupole_coupling_size_MHz": 26.5, "highest_NQR_line_MHz": 13.2}, "Ba2": {"Vzz_1e21_V_per_m2": 2.49, "asymmetry": 0.1, "isotope": "137Ba", "quadrupole_coupling_size_MHz": 14.2, "highest_NQR_line_MHz": 7.12}, "Lu": {"Vzz_1e21_V_per_m2": 1.98, "asymmetry": 0.06, "isotope": "175Lu", "quadrupole_coupling_size_MHz": 167, "highest_NQR_line_MHz": 35.7}, "Ir1": {"Vzz_1e21_V_per_m2": 28.6, "asymmetry": 0.01, "Vzz_axis": "along c", "isotope": "191Ir", "quadrupole_coupling_size_MHz": 564, "highest_NQR_line_MHz": 282}, "Ir2": {"Vzz_1e21_V_per_m2": 10.1, "asymmetry": 0.12, "Vzz_axis": "along c", "isotope": "191Ir", "quadrupole_coupling_size_MHz": 199, "highest_NQR_line_MHz": 99.8}, "O1": {"Vzz_1e21_V_per_m2": -9.26, "asymmetry": 0.1, "isotope": "17O", "quadrupole_coupling_size_MHz": 5.73, "highest_NQR_line_MHz": 1.72}, "O2": {"Vzz_1e21_V_per_m2": 8.12, "asymmetry": 0.04, "isotope": "17O", "quadrupole_coupling_size_MHz": 5.03, "highest_NQR_line_MHz": 1.51}}}, "ground_state": {"method": "r²SCAN", "program": "dft", "energy_above_hull_meV_per_atom": 0, "magnetic_order": "antiferromagnetic"}, "notes_on_the_results": {"notes": ["By Löwdin's projections in the DFT code, Ir1's d orbitals hold 7.09 electrons, and dxy + dx²−y² − (dxz + dyz)/2 − dz² is +0.45, with z along the axis of Vzz; Ir2's d orbitals hold 6.94 electrons, and dxy + dx²−y² − (dxz + dyz)/2 − dz² is +0.14, with z along the axis of Vzz. These counts move charge from anions to cations, so they compare only between sites with like neighbours, and to about 0.03 electron. A positive imbalance makes Vzz more positive, but uneven p orbitals, which aren't counted, often outweigh it.", "The gradient at Ir1 and Ir2 is less sure than the known error says.", "At Ba1, Ba2, Lu, O1 and O2, a coarser mesh of k-points may change the gradient by up to a quarter, or by 0.04 × 10²¹ V/m² where it is small.", "The remaining notes are on the crystal's structure and ground state.", "The crystal's relaxation began in space group C2/m with 20 atoms in the primitive cell, and ended within 0.03 Å of the higher symmetry of space group R-3m.", "The ground state's Fermi level lies about 0.4 eV below a gap of about 0.3 eV, with 4 holes between them for every 40 atoms."]}, "run_times": {"this_property": ["r²SCAN single point with electric field gradients (40 atoms, 189 k-points, spin-polarised): 3.4 min on 16 vCPUs (Intel Xeon).", "r²SCAN single point with electric field gradients on a coarser k-mesh as a check (40 atoms, 98 k-points, spin-polarised): 76 s on 16 vCPUs (Intel Xeon).", "r²SCAN single point (40 atoms, 200 k-points, spin-polarised): 5.0 min on 16 vCPUs (Intel Xeon).", "Together these used 2.6 vCPU-hours."]}}